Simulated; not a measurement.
{"formula": "Ac3Zn2MnO9", "space_group": "P-3m1", "property": "band gap", "method": {"name": "HSE06, without phonons or spin–orbit coupling", "program": "dft", "known_error": "In our tests HSE06 and r²SCAN disagreed on which magnets are half-metals, as on Co₂MnSi and Co₂FeSi, and we have no test of one spin's gap against measurement."}, "notes": ["HSE06 exaggerates a metal's splitting of the spins, and can make a half-metal of one that really has no such gap, or no moments.", "The calculation keeps the crystal's symmetry, so it could miss a gap that needs orbitals or charges to order, or atoms to pair.", "The remaining notes are on the crystal's structure and ground state.", "r²SCAN+U can choose the wrong magnetic order, or give one to a crystal that really has none."], "caution": "The crystal's structure or ground state is in some doubt; see the notes after the results.", "values": {"band_gap_eV": 0.0, "gap_of_one_spin_eV": 3.23, "sizes_of_the_largest_moments_within_atomic_spheres_μB": {"Mn": 2.61, "O": 0.25}}, "structure": {"cell": {"a": 5.578, "c": 6.872}, "sites": [["Zn", "2d", "1/3", "2/3", 0.3299], ["Mn", "1a", 0, 0, 0], ["Ac", "1b", 0, 0, 0.5], ["Ac", "2d", "1/3", "2/3", 0.8301], ["O", "3f", 0.5, 0, 0.5], ["O", "6i", 0.1606, 0.8394, 0.159]], "relaxed_in": "r²SCAN+U (U = 1.7 eV on Mn)", "starting_structure": "a calculated one from the Alexandria database"}, "ground_state": {"method": "r²SCAN+U", "program": "dft", "energy_above_hull_meV_per_atom": 35, "band_gap_eV": 0.0, "band_gap_with_spin_orbit_eV": 0.0, "magnetic_order": "ferromagnetic"}, "notes_on_the_results": {"notes": ["The valence and conduction bands overlap, by at least 0.47 eV.", "It is a half-metal in HSE06: the majority spin has a gap of 3.23 eV, with the Fermi level about 0.8 eV above the gap's lower edge.", "In r²SCAN+U it is a half-metal too.", "The remaining notes are on the crystal's structure and ground state.", "The Mn ions lie on a symmetry axis and, by a rough count from the net moment, may have their d level partly filled, and no run started from a Jahn–Teller distortion that alternates from ion to ion. So r²SCAN+U could have missed a gap that needs such a distortion, or an order of the orbitals or charges.", "The crystal comes out as a metal with its U, which suits insulators: a U favours moments, and an order of charges or orbitals that would open a gap can be missed."]}, "run_times": {"this_property": ["HSE06 single point with band energies, 2 runs (15 atoms, 100 k-points, bands at 7 k-points, spin-polarised): 85 s to 1.7 min each on 32 vCPUs (Intel Xeon).", "PBEsol+U single point, 6 runs (15 atoms, 18 k-points, spin-polarised): 6 to 21 s each on 4 vCPUs, summing to 72 s.", "PBEsol+U search for the lowest filling of the orbitals (15 atoms, 18 k-points, spin-polarised, light settings): 9 s on 4 vCPUs (Intel Xeon).", "Together these used 1.8 vCPU-hours."]}}